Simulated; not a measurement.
{"material": "amorphous SiO₂/largely crystalline HfO₂ with an oxide layer of Pr", "family": "dipole layers between amorphous silica and largely crystalline hafnia", "design": {"dopant": "Pr", "codopant": null, "share": 50}, "added_cations_1e14_per_cm2": {"Pr": 7.26}, "method": "Learned potentials made this structure. NEP89 quenched the two films, and PET-MAD relaxed them, and then, with every mass set to 25 u, melted the middle of the stack at 5000 K, held it at 3200 K for 4.5 ps, cooled it to 1400 K in 9 ps and then to 100 K, and relaxed it. r²SCAN in our DFT code at 500 eV (PAW, Γ point, dipole correction) then relaxed it for up to 12 steps, towards 0.12 eV/Å. Atoms tagged 0 stayed where the potentials put them, and those tagged 2 moved as one body. The undoped stacks' and crystalline oxides' values were calculated beforehand in our DFT code, with the same PAW files. A threshold shift is the vacuum step of a blank, which is the same stack with a layer of HfO₂, less this stack's. The learned potential is poor for open 4f shells, so it melted La in place of Pr, and only the DFT relaxation tells the two apart. There Pr is trivalent, with its 4f electrons held in the core, so their levels are left out of the gap.", "check_against_measurements": "This method missed its check: for six elements, differences between mean shifts were 0.32 V off, where 0.25 was allowed and predicting no change gives 0.44. That supports a large change's direction, and not its size. The other quantities are unchecked. No measured shift was compared for Pr.", "limits": "There is no silicon channel, gate metal or fixed charge, and the layer was put at the interface by hand. The potentials have no explicit long-range electrostatics. PET-MAD's energies favour large dipoles more than r²SCAN's do, so it probably exaggerates differences between layers. The slab's free faces can set its gap. The melt's height is fixed by an assumed volume for each oxide, which the added thickness mostly repeats.", "note": "This is one small glass. Its step scatters from glass to glass by 0.6 to 1.2 V, depending on the layer, so only the mean of many is a prediction. A state's shares are as our DFT code divides it among the atoms, and another division would give other shares.", "caution": "Some of these results are doubtful; see the notes after them.", "zero_of_the_shifts": "The blank only adds HfO₂ to HfO₂, which should shift nothing, yet its vacuum step lies 0.26 ± 0.05 V from that of the stack with no layer, for an unknown cause. So the zero of these shifts is unsure by about that much, and those from the blank were mostly more negative than the measured ones.", "threshold_shift_of_all_cells_V": {"mean": -0.682, "standard_error": 0.071, "cells": 128, "mean_from_the_stack_with_no_layer": -0.417}, "r2SCAN": {"vacuum_step_hafnia_less_silica_eV": -1.362, "slab_gap_eV": 4.054, "highest_filled_state_shares": {"Si": 0.03, "O": 0.95, "Hf": 0.01, "Pr": 0.02}, "lowest_empty_state_shares": {"Si": 0.0, "O": 0.43, "Hf": 0.57, "Pr": 0.0}, "threshold_shift_V": -0.551, "largest_force_left_eV_per_angstrom": 0.333, "dopants": {"Pr": {"effective_coordination_number": 5.93, "oxygen_bond_angstrom": 2.427, "share_of_its_oxygens_on_Si": 0.48, "share_of_its_oxygens_on_Hf": 0.58}}, "Si_O_Si_bridges": 41, "oxygens_on_one_Si": 14, "O_O_bonds": 0}, "structure_from_the_learned_potentials": {"cell_angstrom": [10.5, 10.5, 29.0], "elements": "Si Si O O O O Si Si O Si Si Si O O Si O O O O O Si Si Si O Si Si O O Si Si O Si O O O O O Si Si O O O O O O O O O O O Si O Si O O O Si O O O Si O O O O O O O O Si Si O O O O O O O O Hf Hf O Hf Hf O O Hf O O Hf Hf O O O Hf O O O O O O O Hf O O Hf Hf Hf Hf O O Hf Hf O O O Hf Hf O O O O O O Hf O O Hf Hf O O O O Hf O O Hf O O O Hf O Hf O Pr Pr O Pr O O O Pr O Pr O O O Pr Pr O O Pr O O", "tags": "01010001011101111101010101100000111011110001101110110101101000011001101012222211222222211221121212121111111222211221222111212212121221111122111111111111111111111111", "positions_angstrom": [[0.085, 1.847, 6.083], [1.084, 8.252, 9.174], [5.733, 1.923, 8.746], [1.636, 4.019, 11.021], [9.48, 2.924, 5.452], [9.494, 8.159, 6.023], [8.336, 3.964, 6.079], [0.609, 10.361, 11.494], [6.788, 7.422, 5.793], [3.222, 4.248, 10.835], [6.876, 2.183, 9.84], [6.723, 0.826, 12.65], [6.843, 3.628, 5.504], [4.499, 7.664, 12.23], [4.68, 6.892, 10.825], [0.277, 1.761, 14.825], [6.972, 6.429, 14.954], [9.595, 9.883, 11.798], [8.656, 5.58, 5.974], [8.451, 7.793, 13.068], [0.212, 9.227, 6.374], [0.345, 3.006, 11.059], [4.4, 2.756, 8.35], [10.239, 3.454, 12.467], [8.275, 7.118, 6.455], [8.768, 7.117, 9.57], [1.313, 9.283, 10.452], [4.267, 8.167, 5.012], [3.259, 9.254, 5.762], [3.869, 7.798, 8.13], [1.657, 8.867, 5.651], [5.261, 3.991, 5.765], [0.296, 9.751, 15.423], [8.493, 5.753, 10.394], [4.12, 5.936, 14.336], [4.216, 2.88, 5.14], [9.11, 7.616, 15.704], [1.073, 0.38, 14.505], [7.906, 7.725, 14.597], [3.475, 5.817, 10.559], [1.594, 2.156, 5.534], [10.28, 0.24, 5.887], [2.362, 7.375, 8.558], [4.705, 7.881, 9.529], [0.653, 1.399, 10.918], [8.092, 7.309, 8.075], [8.301, 1.655, 9.252], [3.664, 3.296, 9.64], [6.906, 3.773, 10.088], [3.715, 9.208, 7.332], [7.239, 4.988, 11.093], [8.105, 8.299, 10.445], [5.203, 6.975, 5.691], [6.03, 6.053, 10.964], [8.313, 3.641, 7.659], [6.94, 9.751, 12.289], [8.281, 8.945, 11.909], [0.012, 2.103, 7.685], [10.395, 7.208, 9.525], [4.516, 6.73, 7.131], [3.172, 1.799, 5.811], [5.078, 5.465, 5.065], [3.427, 1.845, 7.422], [7.301, 4.428, 12.616], [10.013, 3.508, 9.772], [3.462, 0.288, 5.255], [4.916, 3.97, 7.377], [8.013, 1.37, 13.408], [6.444, 1.512, 11.214], [9.313, 2.744, 8.553], [3.669, 7.383, 13.617], [0.502, 9.185, 7.993], [9.224, 0.59, 18.612], [4.458, 4.198, 22.176], [1.982, 2.443, 23.933], [4.791, 5.948, 23.987], [10.041, 2.441, 23.988], [1.982, 5.946, 23.934], [4.398, 6.831, 17.334], [6.322, 6.519, 16.846], [3.348, 9.445, 22.46], [7.231, 9.447, 23.932], [5.936, 7.694, 23.562], [0.684, 4.19, 23.563], [4.458, 0.696, 22.176], [1.93, 7.696, 21.975], [0.683, 7.692, 23.562], [3.61, 9.403, 20.34], [0.369, 9.445, 20.467], [0.687, 0.691, 23.563], [8.599, 9.444, 22.46], [9.636, 7.661, 18.776], [7.051, 8.224, 17.752], [9.711, 0.693, 22.175], [3.72, 0.581, 19.117], [7.181, 7.692, 21.975], [3.962, 1.822, 17.4], [1.982, 9.443, 23.933], [7.345, 5.532, 18.162], [7.232, 5.947, 23.935], [4.726, 4.19, 19.098], [2.12, 7.199, 13.237], [6.388, 4.818, 19.937], [1.719, 0.573, 18.536], [5.766, 0.943, 19.053], [0.762, 7.554, 20.053], [9.658, 4.018, 19.53], [3.347, 5.948, 22.461], [5.933, 0.694, 23.563], [4.79, 9.444, 23.987], [7.228, 2.443, 23.932], [3.412, 5.243, 16.303], [7.752, 7.636, 19.56], [10.041, 5.942, 23.985], [1.931, 4.195, 21.977], [3.327, 2.336, 20.32], [8.598, 2.441, 22.461], [8.598, 5.942, 22.46], [4.788, 2.448, 23.988], [7.971, 9.485, 20.318], [9.026, 2.244, 20.474], [1.891, 6.462, 15.922], [9.708, 4.19, 22.176], [4.073, 9.452, 17.825], [3.348, 2.447, 22.46], [7.18, 0.694, 21.976], [9.802, 3.819, 17.63], [5.933, 4.196, 23.564], [5.716, 2.778, 17.644], [7.178, 4.196, 21.977], [7.182, 3.106, 19.159], [1.931, 0.697, 21.975], [9.709, 7.693, 22.173], [4.014, 7.738, 19.226], [2.839, 3.7, 15.175], [3.187, 6.09, 20.335], [7.569, 0.921, 19.804], [8.386, 5.75, 20.384], [4.459, 7.696, 22.174], [10.041, 9.442, 23.987], [0.31, 0.815, 19.953], [5.795, 6.835, 19.797], [2.543, 4.186, 19.774], [6.704, 1.638, 16.382], [8.884, 3.21, 14.281], [8.771, 9.783, 16.628], [0.85, 2.875, 19.68], [1.574, 2.38, 16.764], [7.133, 9.105, 15.066], [3.82, 3.874, 12.268], [2.297, 4.419, 17.795], [2.274, 8.724, 16.386], [2.51, 0.494, 15.306], [10.337, 5.972, 16.904], [2.026, 7.736, 18.585], [1.327, 10.448, 12.96], [5.424, 1.213, 13.572], [5.087, 0.02, 15.503], [1.51, 5.043, 13.517], [5.434, 4.437, 16.365], [3.984, 8.54, 14.719], [5.311, 3.81, 13.843], [0.564, 5.47, 19.765], [10.318, 4.834, 14.965]]}, "structure_after_r2SCAN": {"cell_angstrom": [10.5, 10.5, 29.0], "elements": "Si Si O O O O Si Si O Si Si Si O O Si O O O O O Si Si Si O Si Si O O Si Si O Si O O O O O Si Si O O O O O O O O O O O Si O Si O O O Si O O O Si O O O O O O O O Si Si O O O O O O O O Hf Hf O Hf Hf O O Hf O O Hf Hf O O O Hf O O O O O O O Hf O O Hf Hf Hf Hf O O Hf Hf O O O Hf Hf O O O O O O Hf O O Hf Hf O O O O Hf O O Hf O O O Hf O Hf O Pr Pr O Pr O O O Pr O Pr O O O Pr Pr O O Pr O O", "tags": "01010001011101111101010101100000111011110001101110110101101000011001101012222211222222211221121212121111111222211221222111212212121221111122111111111111111111111111", "positions_angstrom": [[0.085, 1.847, 6.083], [1.097, 8.262, 9.175], [5.733, 1.923, 8.746], [1.611, 4.104, 10.897], [9.48, 2.924, 5.452], [9.494, 8.159, 6.023], [8.336, 3.964, 6.079], [0.617, 10.406, 11.403], [6.788, 7.422, 5.793], [3.218, 4.255, 10.798], [6.894, 2.269, 9.813], [6.82, 0.904, 12.698], [6.843, 3.628, 5.504], [4.358, 7.774, 12.154], [4.672, 6.918, 10.829], [0.056, 1.581, 15.019], [6.679, 6.458, 14.581], [9.554, 10.021, 11.599], [8.656, 5.58, 5.974], [8.369, 8.002, 12.95], [0.212, 9.227, 6.374], [0.433, 2.962, 10.969], [4.4, 2.756, 8.35], [10.42, 3.2, 12.457], [8.275, 7.118, 6.455], [8.776, 7.174, 9.546], [1.353, 9.282, 10.449], [4.267, 8.167, 5.012], [3.259, 9.254, 5.762], [3.869, 7.798, 8.13], [1.657, 8.867, 5.651], [5.261, 3.991, 5.765], [0.311, 9.56, 15.28], [8.473, 5.827, 10.378], [3.935, 6.051, 14.174], [4.216, 2.88, 5.14], [8.605, 7.602, 15.629], [0.998, 0.324, 14.499], [7.591, 7.793, 14.343], [3.531, 5.804, 10.489], [1.594, 2.156, 5.534], [10.28, 0.24, 5.887], [2.362, 7.375, 8.558], [4.762, 7.856, 9.501], [0.791, 1.389, 10.71], [8.092, 7.309, 8.075], [8.284, 1.664, 9.212], [3.659, 3.25, 9.649], [6.838, 3.889, 9.958], [3.715, 9.208, 7.332], [7.252, 5.017, 11.036], [8.062, 8.376, 10.338], [5.203, 6.975, 5.691], [5.994, 6.047, 11.209], [8.313, 3.641, 7.659], [6.839, 9.886, 12.066], [8.224, 9.111, 11.75], [0.012, 2.103, 7.685], [10.398, 7.234, 9.541], [4.516, 6.73, 7.131], [3.172, 1.799, 5.811], [5.078, 5.465, 5.065], [3.427, 1.845, 7.422], [7.484, 4.364, 12.504], [9.96, 3.504, 9.802], [3.462, 0.288, 5.255], [4.916, 3.97, 7.377], [8.144, 0.976, 13.648], [6.758, 1.794, 11.336], [9.313, 2.744, 8.553], [3.437, 7.507, 13.497], [0.502, 9.185, 7.993], [9.493, 0.529, 18.259], [4.907, 4.132, 21.975], [2.43, 2.377, 23.732], [5.239, 5.882, 23.786], [10.489, 2.375, 23.787], [2.43, 5.88, 23.733], [4.727, 6.8, 17.182], [6.675, 6.787, 16.664], [3.796, 9.379, 22.259], [7.679, 9.381, 23.731], [6.384, 7.628, 23.361], [1.133, 4.124, 23.362], [4.907, 0.63, 21.976], [2.379, 7.63, 21.774], [1.132, 7.626, 23.361], [4.132, 9.374, 20.14], [0.761, 9.392, 20.3], [1.135, 0.625, 23.362], [9.047, 9.378, 22.259], [10.022, 7.532, 18.642], [7.225, 8.39, 17.786], [10.159, 0.627, 21.974], [4.064, 0.528, 18.906], [7.629, 7.626, 21.774], [4.24, 1.776, 17.159], [2.43, 9.377, 23.732], [7.705, 5.602, 17.792], [7.681, 5.881, 23.734], [5.157, 4.097, 18.929], [1.931, 7.216, 13.05], [6.843, 4.754, 19.703], [2.018, 0.443, 18.28], [6.076, 0.952, 18.877], [1.104, 7.466, 19.919], [10.129, 3.989, 19.384], [3.796, 5.882, 22.26], [6.382, 0.628, 23.362], [5.238, 9.378, 23.786], [7.677, 2.377, 23.731], [3.5, 5.368, 16.179], [8.13, 7.667, 19.398], [10.49, 5.876, 23.784], [2.379, 4.129, 21.776], [3.732, 2.261, 20.128], [9.046, 2.375, 22.26], [9.046, 5.876, 22.259], [5.236, 2.382, 23.788], [8.452, 9.489, 20.155], [9.397, 2.169, 20.242], [1.901, 6.556, 16.037], [10.157, 4.124, 21.976], [4.331, 9.476, 17.552], [3.796, 2.381, 22.259], [7.629, 0.628, 21.775], [10.247, 3.922, 17.473], [6.381, 4.13, 23.363], [5.962, 2.792, 17.408], [7.627, 4.13, 21.776], [7.596, 3.091, 18.848], [2.379, 0.631, 21.774], [10.158, 7.627, 21.972], [4.451, 7.674, 19.067], [2.76, 3.832, 15.096], [3.702, 6.002, 20.162], [7.912, 0.889, 19.537], [8.796, 5.668, 20.153], [4.908, 7.63, 21.973], [10.489, 9.376, 23.786], [0.568, 0.698, 19.652], [6.237, 6.734, 19.642], [2.99, 4.122, 19.63], [7.049, 1.593, 16.239], [8.925, 3.15, 14.106], [8.63, 10.33, 15.954], [1.248, 2.744, 19.412], [1.715, 2.463, 16.713], [6.774, 9.117, 14.881], [3.721, 3.879, 12.255], [2.72, 4.363, 17.71], [2.249, 8.836, 16.525], [2.435, 0.568, 15.253], [10.198, 6.084, 16.584], [2.463, 7.713, 18.587], [1.221, 10.575, 12.909], [5.569, 1.479, 13.563], [4.9, 0.118, 15.32], [1.553, 5.003, 13.392], [5.511, 4.305, 16.074], [3.69, 8.665, 14.605], [5.406, 4.225, 13.68], [1.039, 5.38, 19.758], [10.201, 4.903, 14.699]]}, "notes_on_the_results": {"known_limit": "Where our DFT code holds a lanthanide's 4f shell in the core, it uses pslibrary's PAW files with an added f projector. That projector was set by agreement with VASP, so a repeat in VASP isn't wholly independent. "}, "run_times": ["melt and quench of 2 cells with the learned potential PET-MAD, 64 runs (164 atoms): 1,977 to 4,476 s each on 4 vCPUs (AMD EPYC, Intel Xeon).", "r²SCAN relaxation in our DFT code, 128 runs (164 atoms): 141 to 1,120 s each on 16 vCPUs (AMD EPYC, Intel Xeon).", "HSE06 single point in our DFT code, 4 runs (164 atoms): 504 to 854 s each on 16 vCPUs (AMD EPYC, Intel Xeon)."]}